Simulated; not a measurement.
{"formula": "LaCe2RhPd2Pb3", "space_group": "Amm2", "property": "plasma frequency and Fermi velocity", "method": {"name": "r²SCAN", "program": "The DFT code and BoltzTraP2 26.3.1", "known_error": "In our tests on 28 metals, its plasma frequencies missed the measured ones by 13% in the median and were mostly too high, most of all in the magnets Fe and FeSn, at 1.7 and 2.6 times the measured."}, "notes": ["BoltzTraP2 interpolated the bands from 1503 irreducible k-points. The sums over the Fermi surface are at 300 K, without spin–orbit coupling. The plasma frequency is Drude's, unscreened. All electrons are taken to have one mean free path λ, which isn't calculated. Correlations that make electrons heavier are left out.", "These are the figures of the magnetic order that is given, and can change much with that order.", "Where Ce's 4f states lie at the Fermi level, their correlation can make the real velocity and plasma frequency far lower.", "The remaining notes are on the crystal's structure and ground state.", "r²SCAN leaves the 4f electron of trivalent Ce at the Fermi level, which can make an insulator a metal. A partly filled 4f shell has several states in r²SCAN, and a calculation can end in one that is up to 0.1 eV per atom above the lowest.", "r²SCAN can give a metal moments that are too large, or that the real one lacks, and can choose the wrong order."], "caution": "The crystal's structure or ground state is in some doubt; see the notes after the results.", "structure": {"cell": {"a": 4.167, "b": 13.44, "c": 7.781}, "sites": [["La", "2a", 0, 0, 0], ["Ce", "4d", 0, 0.2037, 0.3885], ["Rh", "2a", 0, 0, 0.5883], ["Pd", "4e", 0.5, 0.1679, 0.0925], ["Pb", "2b", 0.5, 0, 0.3393], ["Pb", "4e", 0.5, 0.1269, 0.7175]], "relaxed_in": "r²SCAN", "starting_structure": "a calculated one from the Open Quantum Materials Database"}, "values": {"plasma_frequency_eV": 1.9, "rms_fermi_velocity_1e5_m_per_s": 2.63, "resistivity_times_mean_free_path_1e-16_ohm_m2": 39.4, "lowest_plasma_frequency_eV": 1.57, "highest_plasma_frequency_eV": 2.41, "resistivity_times_mean_free_path_along_best_axis_1e-16_ohm_m2": 25.5, "resistivity_times_mean_free_path_along_worst_axis_1e-16_ohm_m2": 54.5}, "ground_state": {"method": "r²SCAN", "program": "dft", "energy_above_hull_meV_per_atom": 0, "magnetic_order": "antiferromagnetic", "kind_of_order_is_decided_in_this_method": false}, "notes_on_the_results": {"notes": ["The plasma frequency is 2.41 eV along a, 1.59 along b and 1.57 along c, with a root mean square of 1.90. On their own k-mesh, these sums have 0.48 states per eV and atom at the Fermi level.", "The resistivity times λ is 25.5 × 10⁻¹⁶ Ω m² along a, 53.6 along b and 54.5 along c, with a harmonic mean of 39.4.", "The remaining notes are on the crystal's structure and ground state.", "The magnetic order is undecided, since the lowest states are too close to rank with confidence."]}, "run_times": {"this_property": ["r²SCAN single point with band energies, 22 runs (18 atoms, 192 k-points, spin-polarised): from 11 min (bands at 289 k-points) to 91 min (bands at 376 k-points) on 16 vCPUs, summing to 14 h.", "BoltzTraP2, band interpolation and Boltzmann transport, 5 runs (18 atoms): from 4 s (16 bands, 39 irreducible k-points) to 15 s (20 bands, 1,503 irreducible k-points) on 4 vCPUs, summing to 32 s.", "Together these used 218 vCPU-hours."]}}